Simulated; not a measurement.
{"formula": "Ni", "space_group": "R-3m", "property": "electric field gradients and quadrupole couplings", "method": {"name": "r²SCAN", "program": "our DFT code", "known_error": "In our tests on 74 crystals, none a known magnet or with a U, 83 quadrupole couplings lay typically 10% from the measured ones, but small ones can be far off, and in four salts with nearly degenerate d orbitals Fe's Mössbauer splittings were mostly 1.6 to 3 times too large."}, "notes": ["The gradients are for atoms at rest. Vzz is the tensor's principal value of largest size. A coupling is the size of eQVzz/h, for the isotope's tabulated quadrupole moment Q (Stone, IAEA, INDC(NDS)-0833, 2021). A site's number counts its element's sites in the structure's order.", "The gradients are those of the magnetic state, whose order, uneven filling of the orbitals or slight distortion can give a site a gradient or an asymmetry that the structure's symmetry forbids. Where it makes a site's atoms differ, the largest is given. An NQR line leaves out the hyperfine field of that order, which would split it.", "The remaining notes are on the crystal's structure and ground state.", "r²SCAN can give a metal moments that are too large, or that the real one lacks, and can choose the wrong order."], "caution": "Some of these results are doubtful; see the notes after them.", "structure": {"cell": {"a": 2.458, "c": 18.169}, "sites": [["Ni", "3a", 0, 0, 0], ["Ni", "6c", 0, 0, 0.2226]], "relaxed_in": "r²SCAN", "starting_structure": "a calculated one from the Alexandria database"}, "values": {"sites": {"Ni1": {"Vzz_1e21_V_per_m2": -0.95, "asymmetry": 0.0, "Vzz_axis": "along c", "isotope": "61Ni", "quadrupole_coupling_size_MHz": 3.7, "highest_NQR_line_MHz": 1.85}, "Ni2": {"Vzz_1e21_V_per_m2": 0.44, "asymmetry": 0.0, "Vzz_axis": "along c", "isotope": "61Ni", "quadrupole_coupling_size_MHz": 1.71, "highest_NQR_line_MHz": 0.857}}}, "ground_state": {"method": "r²SCAN", "program": "our DFT code", "energy_above_hull_meV_per_atom": 20, "magnetic_order": "ferromagnetic"}, "notes_on_the_results": {"notes": ["By Löwdin's projections, Ni1's d orbitals hold 8.77 electrons, and dxy + dx²−y² − (dxz + dyz)/2 − dz² is −0.03, with z along the axis of Vzz; Ni2's d orbitals hold 8.81 electrons, and dxy + dx²−y² − (dxz + dyz)/2 − dz² is +0.02, with z along the axis of Vzz. These counts move charge from anions to cations, so they compare only between sites with like neighbours, and to about 0.03 electron. A positive imbalance makes Vzz more positive, but uneven p orbitals, which aren't counted, often outweigh it.", "The gradient at Ni1 and Ni2 is less sure than the known error says. In our repeats of gradients over 0.3 × 10²¹ V/m² that passed our other checks, our DFT code's and VASP's sizes differed by over a quarter at 17 of 48 sites of Ni and 12 of 44 of Ir, against 4% of all others.", "The remaining notes are on the crystal's structure and ground state.", "Another structure of this formula, a measured one (COD 9013024) in space group Fm-3m, lies 20 meV per atom below the crystal."]}, "run_times": {"this_property": ["Our DFT code, r²SCAN single point with electric field gradients, 2 runs (3 atoms, spin-polarised): 57 s (16,000 k-points) and 1.7 min (36,450 k-points) on 16 vCPUs (AMD EPYC).", "Our DFT code, r²SCAN single point (3 atoms, 8,192 k-points, spin-polarised): 91 s on 4 vCPUs (AMD EPYC).", "Together these used 49 vCPU-minutes."]}}